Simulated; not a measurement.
{"formula": "TaFeB", "space_group": "P-62m", "property": "surface energy and work function", "of": {"face": "(1 0 -1 0)", "terminations": ["half a plane of Fe, with B at 0.48 Å beneath it as cut", "half a plane of Fe, with TaFeB at 1.27 Å beneath it as cut"]}, "method": {"name": "r²SCAN on a slab", "program": "dft", "known_error": "In our r²SCAN tests on four faces of Fe and Ni, work functions were 0.25 to 1.0 eV too low, and Fe's mean surface energy matched measurement; other magnets' are untested."}, "notes": ["Those differ slightly, which adds to the error of any difference between the runs, and can by itself fail a check.", "The slab was started in the crystal's magnetic order, and no other was tried at the face.", "The surface stress is rough: in our test on one face of a metal, it went from 0.8 to 1.9 N/m with the mesh and the thickness.", "The moments are sizes, for each element's outermost atoms, however deep those lie. Each is within a sphere whose radius is about 0.4 of its atom's shortest bond, so a change in that bond at the face changes the value by that alone.", "The cut leaves half of one plane on each side, and a face that ends in a whole plane can have very different values.", "The cut breaks 26.3 Ta–Fe (2.61 to 2.67 Å), 15.8 Fe–B (2.15 to 2.34 Å), 15.8 Ta–B (2.41 to 2.47 Å), 10.5 Ta–Ta (3.15 Å) and 5.3 Fe–Fe (2.53 Å) bonds per nm², for the two new faces together.", "The slab's two sides differ, so its energy and stress are their means, and any pair of numbers is in the order of the terminations.", "The slab is bare and stoichiometric. A learned potential (PET-OMat) chose its cut and starting positions, from which r²SCAN relaxed it, with its middle held. A reconstruction may have been missed, and no other thickness was tried.", "The values leave out spin–orbit coupling.", "The remaining notes are on the crystal's structure and ground state.", "r²SCAN puts the magnetic metals Cr, Fe and Co too low in energy beside many of their compounds, so one that has been made can seem unstable, most of all where that element is among its competing phases.", "r²SCAN can give a metal moments that are too large, or that the real one lacks, and can choose the wrong order."], "caution": "The crystal's structure or ground state is in some doubt; see the notes after the results.", "structure": {"cell": {"a": 6.01, "c": 3.157}, "sites": [["Ta", "3f", 0.4093, 0, 0], ["Fe", "3g", 0.7569, 0, 0.5], ["B", "1a", 0, 0, 0], ["B", "2d", "1/3", "2/3", 0.5]], "relaxed_in": "r²SCAN", "starting_structure": "a calculated one from the Materials Project", "slab": {"atoms": 36, "thickness_A": 10.4, "surface_cell": {"a": 6.31, "b": 6.79, "gamma": 62.3}}}, "values": {"mean_surface_energy_J_per_m2": 3.59, "work_function_eV": [4.45, 4.42], "mean_tensile_surface_stress_averaged_over_directions_N_per_m": 3.1, "outer_atoms_move_out_from_slab_middle_A": [{"Fe": 0.06}, {"Fe": -0.07}], "moment_within_spheres_of_topmost_atoms_μB": [{"Fe": 2.77}, {"Fe": 2.62}], "their_moment_within_spheres_in_the_crystal_μB": [{"Fe": 1.37}, {"Fe": 1.37}]}, "ground_state": {"method": "r²SCAN", "program": "dft", "energy_above_hull_meV_per_atom": 32, "magnetic_order": "ferrimagnetic"}, "notes_on_the_results": {"notes": ["Another cut of this face gives 3.49 J/m², as the mean of its two sides.", "The remaining notes are on the crystal's structure and ground state.", "Learned potentials relaxed some other structures of this formula and put them higher, and DFT didn't calculate them, so one may still be lower.", "A non-collinear magnetic order, of which none was calculated, is likely to be lower.", "In its magnetic order, a distortion shifts atoms by up to 0.01 Å, which is averaged out in the structure that is given."]}, "run_times": {"this_property": ["The learned potential PET-OMat, first guess at the structure, which DFT may not use (9 atoms): 15 s on 4 vCPUs (AMD EPYC).", "The learned potential PET-OMat, screening and relaxations of candidate slabs, 3 runs (at most 96 atoms): from 29 s (1 face) to 2.5 min (10 faces) on 16 vCPUs (AMD EPYC), summing to 3.7 min.", "r²SCAN relaxation in a fixed cell, 4 runs (spin-polarised, cell with vacuum): from 42 s (18 atoms, 72 k-points, 6 steps) to 6.2 min (45 atoms, 36 k-points, 8 steps) on 16 vCPUs (AMD EPYC), summing to 11 min.", "r²SCAN single point, 7 runs (spin-polarised): from 34 s (9 atoms, 1,701 k-points) to 3.4 min (45 atoms, 64 k-points, cell with vacuum) on 16 vCPUs, summing to 14 min.", "r²SCAN single point (9 atoms, 2,106 k-points, spin-polarised): 10 min on 4 vCPUs (Intel Xeon 6975P-C).", "Together these used 8.2 vCPU-hours.", "These runs were for 4 cuts of its faces together."]}}